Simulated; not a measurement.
{"formula": "Mn2Pd3Pt3", "space_group": "Pmmm", "property": "relaxed structure and formation energy", "method": {"name": "r²SCAN", "program": "our DFT code", "known_error": "On magnetic metals in our tests, it missed measured formation enthalpies by 0.08 eV per atom and volumes by 2% on average. Its competing phases and elements may have used one too. Put on one zero, their energies agreed within 0.13 meV per atom in nine of ten, but about one magnetic run in fifty ended in another state."}, "notes": ["A learned potential took the relaxation's first steps, and DFT finished it. No distortion of lower symmetry was looked for, except any that an order of spins or orbitals brings, so the crystal may be unstable against one.", "The values with spin–orbit coupling rest on a further run, with no atom moved and the spins started along c. All the others leave it out. In our tests on six compounds, our DFT code and VASP differed by 0.01 eV per atom on average in the coupling's effect on the formation energy.", "The hull is built from a list of measured and predicted phases of these elements, in the same method. Most of those were relaxed by a learned potential and then loosely by DFT, which in a few left the potential's cell as it was.", "In our tests the cohesive energies of 22 transition metals missed by 0.4 eV per atom on average, and a compound carries its elements' errors in proportion.", "The states at the Fermi level are averaged over about 0.1 eV.", "A label such as Pd1 counts that element's sites, in the structure's order.", "The formation energy is relative to antiferromagnetic δ-Mn (lower in r²SCAN than its usual form), fcc Pd (ferromagnetic in r²SCAN, unlike the real metal; the moments lower that metal by about 10 meV per Pd atom) and fcc Pt.", "Our list of phases has no other structure of this formula, so none was compared.", "r²SCAN can give a metal moments that are too large, or that the real one lacks, and can choose the wrong order."], "structure": {"cell": {"a": 3.903, "b": 3.912, "c": 7.792}, "sites": [["Mn", "2q", 0, 0, 0.2487], ["Pd", "1b", 0.5, 0, 0], ["Pd", "1d", 0.5, 0, 0.5], ["Pd", "1e", 0, 0.5, 0], ["Pt", "1g", 0, 0.5, 0.5], ["Pt", "2t", 0.5, 0.5, 0.2501]], "relaxed_in": "r²SCAN", "before_relaxation": {"source": "a calculated one from the Alexandria database", "space_group": "Pmmm", "cell": {"a": 3.911, "b": 3.931, "c": 7.84}, "sites": [["Mn", "2q", 0, 0, 0.2502], ["Pd", "1b", 0.5, 0, 0], ["Pd", "1d", 0.5, 0, 0.5], ["Pd", "1e", 0, 0.5, 0], ["Pt", "1g", 0, 0.5, 0.5], ["Pt", "2t", 0.5, 0.5, 0.2498]]}}, "values": {"formation_energy_eV_per_atom": -0.442, "energy_above_hull_meV_per_atom": 0, "cohesive_energy_eV_per_atom": 4.92, "band_gap_eV": 0.0, "states_at_fermi_level_per_eV_per_atom": 0.84, "unenhanced_sommerfeld_coefficient_mJ_per_K2_per_mol_of_atoms": 1.98, "density_g_per_cm3": 14.16, "volume_Å3_per_atom": 14.87, "magnetic_order": "antiferromagnetic", "kind_of_order_is_decided_in_this_method": true, "net_moment_μB_per_formula_unit": 0.0, "formation_energy_with_spin_orbit_eV_per_atom": -0.43, "band_gap_with_spin_orbit_eV": 0.0, "states_at_fermi_level_with_spin_orbit_per_eV_per_atom": 0.83, "dimensions_of_bonding": 3, "is_polar": false, "nearest_neighbours_Å": {"Mn–Pd": 2.75, "Pd–Pt": 2.76, "Pt–Pt": 2.76}, "neighbours": {"Mn": "6 Pd (4 at 2.75 and 2 at 2.76 Å) and 6 Pt (4 at 2.76 and 2 at 2.77 Å) [cuboctahedron]", "Pd1": "4 Mn at 2.75 Å, 4 Pt at 2.76 Å and 4 Pd at 2.76 Å [cuboctahedron]", "Pd2": "8 Pt at 2.76 Å and 4 Mn at 2.76 Å [cuboctahedron]", "Pd3": "4 Mn at 2.75 Å, 4 Pt at 2.76 Å and 4 Pd at 2.76 Å [cuboctahedron]", "Pt1": "4 Pt at 2.76 Å, 4 Pd at 2.76 Å and 4 Mn at 2.77 Å [cuboctahedron]", "Pt2": "2 Pt at 2.76 Å, 6 Pd at 2.76 Å and 4 Mn at 2.76 Å [cuboctahedron]"}, "shortest_distances_of_other_pairs_Å": {"Mn–Mn": 3.88}, "lowest_mixture_of_other_formulas": [{"formula": "MnPdPt2", "space_group": "P4/mmm", "share_of_atoms": 0.75, "formation_energy_eV_per_atom": -0.466, "structure_is_from": "Alexandria"}, {"formula": "MnPd3", "space_group": "I4/mmm", "share_of_atoms": 0.25, "formation_energy_eV_per_atom": -0.364, "structure_is_from": "the Materials Project"}], "energy_above_that_mixture_meV_per_atom": -1}, "notes_on_the_results": {"notes": ["The relaxed crystal is itself among the listed phases, one from Alexandria."]}, "run_times": {"relaxation_and_ground_state": ["The learned potential PET-OMat, first guess at the structure, which DFT may not use (8 atoms): 9 s on 4 vCPUs (AMD EPYC).", "Our DFT code, r²SCAN single point, 6 runs (8 atoms, spin-polarised): from 11 s (72 k-points) to 33 s (392 k-points, light settings) on 4 vCPUs (AMD EPYC), summing to 2.2 min.", "Our DFT code, r²SCAN single point, 18 runs (spin-polarised): from 13 s (16 atoms, 192 k-points, light settings) to 37 s (16 atoms, 400 k-points) on 16 vCPUs (AMD EPYC), summing to 5.4 min.", "Our DFT code, r²SCAN relaxation, 4 runs (spin-polarised): from 16 s (8 atoms, 320 k-points, 5 steps) to 49 s (16 atoms, 400 k-points, 4 steps) on 16 vCPUs (AMD EPYC), summing to 2.2 min.", "Our DFT code, r²SCAN single point with band energies (16 atoms, 400 k-points, bands at 190 k-points, spin-polarised): 73 s on 16 vCPUs (AMD EPYC).", "Our DFT code, r²SCAN single point with density of states (16 atoms, 96 k-points, 768-point k-mesh for the density of states, spin-polarised): 32 s on 16 vCPUs (AMD EPYC).", "Our DFT code, r²SCAN+SOC single point with density of states (16 atoms, 96 k-points, 768-point k-mesh for the density of states): 9.3 min on 16 vCPUs (AMD EPYC).", "Together these used 5.1 vCPU-hours."]}}